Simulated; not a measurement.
{"formula": "V2O5", "space_group": "Pmmn", "property": "Seebeck coefficient against doping and temperature", "of": {"carriers": "electrons"}, "method": {"name": "Boltzmann equation at a constant relaxation time, on r²SCAN's bands with spin–orbit coupling and without rVV10", "program": "The DFT code and BoltzTraP2 26.3.1", "known_error": "In our only tests with gaps over 1 eV in r²SCAN, on three oxides and TiCoSb, whose gaps reach 2.2 eV, it fell short of all 14 measured coefficients, typically by a third. Our checks add no k-points between the lines that a note describes, so a value can occasionally be off by several times what they show, above all where many bands cross near an edge, as in a supercell."}, "notes": ["Each mass is that of one parabolic band with as many electrons and the same conductivity or Seebeck coefficient.", "The values without an axis are for grains of all orientations side by side.", "While one sign of carrier conducts, the coefficient depends on how the relaxation time changes with energy, and not on its length. The second set of values has scattering in proportion to the density of states, which in doped crystals missed measurements by more, nearly always falling short, and sometimes had the wrong sign.", "Doping only moves the Fermi level in the static crystal's bands, which is crude at 10²¹ per cm³. Phonon drag and polarons are left out, and whether the crystal can be so doped or so heated isn't calculated.", "The remaining notes are on the crystal's structure and ground state.", "A real form can lie above another if it is made at high pressure or temperature. DFT can also misrank two forms, as r²SCAN puts rutile above anatase, and hcp Co above bcc.", "In our tests on thirteen oxides of pentavalent V, the gap in r²SCAN was from 13% narrower than the measured one to 30% wider, and more often wider."], "caution": "Some of these results are doubtful; see the notes after them.", "values": {"net_doping_per_cm3": [1e+18, 1e+19, 1e+20, 1e+21], "seebeck_coefficient_microvolt_per_K": {"300 K": [-638, -440, -247, -91], "600 K": [-731, -533, -336, -154], "900 K": [-780, -581, -384, -192]}, "seebeck_coefficient_with_scattering_by_density_of_states_microvolt_per_K": {"300 K": [-584, -386, -194, -39], "600 K": [-668, -470, -274, -93], "900 K": [-720, -522, -324, -136]}, "seebeck_coefficient_by_axis_microvolt_per_K": {"a": {"300 K": [-642, -444, -252, -98], "600 K": [-739, -540, -344, -161], "900 K": [-785, -587, -389, -197]}, "b": {"300 K": [-634, -436, null, null], "600 K": [null, null, null, null], "900 K": [null, null, null, null]}, "c": {"300 K": [-630, -432, -238, -75], "600 K": [-704, -506, -309, -117], "900 K": [-739, -541, -342, -144]}}, "conductivity_over_relaxation_time_1e18_per_ohm_m_s": {"300 K": [0.0097, 0.097, 0.96, 8.3], "600 K": [0.008, 0.08, 0.79, 7.0], "900 K": [0.0064, 0.064, 0.63, 5.7]}, "conductivity_over_relaxation_time_by_axis_1e18_per_ohm_m_s": {"a": {"300 K": [0.016, 0.16, 1.6, 15], "600 K": [0.014, 0.14, 1.4, 13], "900 K": [0.012, 0.12, 1.2, 11]}, "b": {"300 K": [0.008, 0.08, null, null], "600 K": [null, null, null, null], "900 K": [null, null, null, null]}, "c": {"300 K": [0.0048, 0.048, 0.47, 3.7], "600 K": [0.0035, 0.035, 0.34, 2.7], "900 K": [0.0024, 0.024, 0.23, 1.9]}}, "undoped_seebeck_coefficient_microvolt_per_K": {"900 K": 243}, "undoped_seebeck_coefficient_with_scattering_by_density_of_states_microvolt_per_K": {"900 K": -180}, "undoped_seebeck_coefficient_by_axis_microvolt_per_K": {"a": {"900 K": -631}, "b": {"900 K": null}, "c": {"900 K": 1078}}, "undoped_conductivity_over_relaxation_time_1e18_per_ohm_m_s": {"900 K": 3.6e-05}, "undoped_conductivity_over_relaxation_time_by_axis_1e18_per_ohm_m_s": {"a": {"900 K": 3.7e-05}, "b": {"900 K": null}, "c": {"900 K": 5.1e-05}}, "undoped_carriers_of_each_sign_per_cm3": {"900 K": 2300000000000000.0}, "fermi_level_above_the_conduction_band_bottom_eV": {"300 K": [-0.13, -0.07, 0.0, 0.1], "600 K": [-0.32, -0.2, -0.07, 0.07], "900 K": [-0.53, -0.35, -0.17, 0.02]}, "conductivity_mass_in_electron_masses": {"300 K": [2.9, 2.9, 2.9, 3.4], "600 K": [3.5, 3.5, 3.6, 4.1], "900 K": [4.4, 4.4, 4.5, 4.9]}, "seebeck_mass_in_electron_masses": {"300 K": [3.1, 3.1, 3.1, 3.2], "600 K": [3.1, 3.1, 3.1, 3.2], "900 K": [3.1, 3.1, 3.0, 3.0]}, "highest_power_factor_over_relaxation_time_1e10_W_per_m_K2_s": {"300 K": 7.6, "600 K": 16, "900 K": 21}, "doping_at_that_power_factor_per_cm3": {"300 K": 4e+20, "600 K": 9e+20, "900 K": 1e+21}, "seebeck_coefficient_at_that_power_factor_microvolt_per_K": {"300 K": -139, "600 K": -165, "900 K": -192}, "gap_of_these_bands_eV": 2.05}, "structure": {"origin_choice": 2, "cell": {"a": 3.535, "b": 11.564, "c": 4.222}, "sites": [["V", "4e", 0.25, 0.1018, 0.1118], ["O", "2a", 0.25, 0.25, 1.0064], ["O", "4e", 0.25, 0.1032, 0.4852], ["O", "4e", 0.25, 0.5687, 0.9962]], "relaxed_in": "r²SCAN+rVV10", "starting_structure": "a calculated one from the Materials Project"}, "ground_state": {"method": "r²SCAN+rVV10", "program": "dft", "energy_above_hull_meV_per_atom": 13, "magnetic_order": "none"}, "notes_on_the_results": {"notes": ["The bands have a gap of 2.05 eV, against a gap of 2.05 eV without spin–orbit coupling.", "Within 0.3 eV of their bottom, the conduction bands have minima at Γ (one valley) and at the zone-boundary point k = (0, 0.5, 0) (one valley, 0.08 eV higher). Here k is in the reciprocal axes of the conventional cell. Valleys with a barrier of under 15 meV between them count as one. Where two bands cross, the interpolation can make the crossing look like a valley.", "The sums count the calculated bands' states within 1.2 eV of the band edges, with BoltzTraP2's limit on the Fermi function's argument (fd._FD_XMAX) set to 60. For the second set, our script finds the mean squared velocity at each energy in bins of 0.005 meV, on up to eight randomly shifted k-meshes.", "BoltzTraP2 interpolated the bands from 684 k-points that symmetry leaves distinct, and misses further points near the edges by about 1 meV. The crystal's lattice planes lie up to 11.6 Å apart, so each k-point near a band edge was put on a line of 16 across the zone, at right angles to those planes. As a check, the sums were repeated with lines of half as many, and with a Fourier series that is smoother from one line to the next, each time with other random shifts. That changes the given tables of Seebeck coefficients and conductivities by 5% or less, with a coefficient's size taken as at least 86 μV/K and at most 500. Any that it changes by over 5%, or doesn't give, is null, as is an axis's coefficient wherever its conductivity is. So is any mass or power factor that rests on one, or itself changes by over 10%, or whose best doping isn't settled.", "The undoped values hang on the gap, and the coefficient above all on the assumption that electrons and holes have the same relaxation time. At 900 K the two sets disagree even in its sign, so the bands alone don't settle it. At 900 K they hold only for a perfect crystal, since a real one's defects can outnumber so few carriers. At 300 and 600 K so few carriers cross the gap that they aren't given.", "The highest power factor is sought among the dopings of 10¹⁷ to 10²¹ per cm³ that give the coefficient the carriers' own sign, and leave the Fermi level within 0.5 eV of the gap. At 900 K it is still rising at one of those limits.", "The remaining notes are on the crystal's structure and ground state.", "The crystal's relaxation moved far from the starting structure.", "The crystal lies 13 meV per atom above another structure of this formula, one from our own calculations in space group P4/n."]}, "run_times": {"this_property": ["r²SCAN single point, 2 runs (14 atoms): 8 s (48 k-points) and 14 s (224 k-points) on 4 vCPUs (AMD EPYC).", "r²SCAN single point with band energies (14 atoms, 48 k-points, bands at 97 k-points): 6 s on 16 vCPUs (AMD EPYC).", "r²SCAN single point with band energies, 2 runs (14 atoms, 48 k-points): 8 s (bands at 8 k-points) and 10 s (bands at 31 k-points) on 4 vCPUs (AMD EPYC).", "r²SCAN+SOC single point with band energies, 5 runs (14 atoms, 48 k-points): from 14 s (bands at 56 k-points) to 63 s (bands at 180 k-points) on 16 vCPUs, summing to 2.4 min.", "BoltzTraP2, band interpolation and Boltzmann transport, 3 runs (14 atoms, 12 bands): from 24 s (380 irreducible k-points) to 35 s (684 irreducible k-points) on 4 vCPUs (Intel Xeon), summing to 93 s.", "BoltzTraP2, band interpolation and search for valleys (14 atoms, 12 bands, 151 irreducible k-points): 2 s on 4 vCPUs (AMD EPYC).", "Together these used 49 vCPU-minutes."]}}